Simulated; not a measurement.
{"formula": "GdYScSbO7", "space_group": "Imma", "property": "electric field gradients and quadrupole couplings", "method": {"name": "r²SCAN", "program": "dft", "known_error": "In our tests on 74 crystals, none a known magnet or with a U, 83 quadrupole couplings lay typically 10% from the measured ones, but small ones can be far off, and in four salts with nearly degenerate d orbitals Fe's Mössbauer splittings were mostly 1.6 to 3 times too large."}, "notes": ["The gradients are for atoms at rest. Vzz is the tensor's principal value of largest size. A coupling is the size of eQVzz/h, for the isotope's tabulated quadrupole moment Q (Stone, IAEA, INDC(NDS)-0833, 2021). A site's number counts its element's sites in the structure's order.", "Spin–orbit coupling is left out, which can move the gradients at and beside Gd and Sb. In our tests it moved some heavy elements' by next to nothing, and Bi's in Bi₂Se₃ by over half.", "The gradient at Gd is less sure than the known error says: in our tests on three metals, Gd's was 0.4 to 1.6 times the measured one.", "The gradients are those of the magnetic state, whose order, uneven filling of the orbitals or slight distortion can give a site a gradient or an asymmetry that the structure's symmetry forbids. Where it makes a site's atoms differ, the largest is given. An NQR line leaves out the hyperfine field of that order, which would split it.", "The remaining notes are on the crystal's structure and ground state.", "The gap in r²SCAN is typically 20 to 30% too narrow, by our tests.", "r²SCAN can choose the wrong magnetic order, or give one to a crystal that really has none."], "caution": "Some of these results are doubtful; see the notes after them.", "structure": {"cell": {"a": 7.308, "b": 7.404, "c": 10.357}, "sites": [["Gd", "4a", 0, 0, 0], ["Y", "4c", 0.25, 0.25, 0.25], ["Sc", "4d", 0.25, 0.25, 0.75], ["Sb", "4b", 0, 0, 0.5], ["O", "4e", 0, 0.25, 0.1322], ["O", "4e", 0, 0.25, 0.4292], ["O", "4e", 0, 0.25, 0.8478], ["O", "16j", 0.1991, 0.0292, 0.6259]], "relaxed_in": "r²SCAN", "starting_structure": "a calculated one from the Materials Project"}, "values": {"sites": {"Gd": {"Vzz_1e21_V_per_m2": -15.1, "asymmetry": 0.99, "isotope": "155Gd", "quadrupole_coupling_size_MHz": 464, "highest_NQR_line_MHz": 268}, "Y": {"Vzz_1e21_V_per_m2": -14.0, "asymmetry": 0.46}, "Sc": {"Vzz_1e21_V_per_m2": 5.08, "asymmetry": 0.4, "isotope": "45Sc", "quadrupole_coupling_size_MHz": 27.0, "highest_NQR_line_MHz": 5.69}, "Sb": {"Vzz_1e21_V_per_m2": 11.7, "asymmetry": 0.34, "Vzz_axis": "at 79° to its shortest bond (to O)", "isotope": "121Sb", "quadrupole_coupling_size_MHz": 154, "highest_NQR_line_MHz": 45.1}, "O1": {"Vzz_1e21_V_per_m2": 0.64, "asymmetry": 0.81, "isotope": "17O", "quadrupole_coupling_size_MHz": 0.394, "highest_NQR_line_MHz": 0.108}, "O2": {"Vzz_1e21_V_per_m2": -7.38, "asymmetry": 0.8, "isotope": "17O", "quadrupole_coupling_size_MHz": 4.57, "highest_NQR_line_MHz": 1.25}, "O3": {"Vzz_1e21_V_per_m2": -2.01, "asymmetry": 0.69, "isotope": "17O", "quadrupole_coupling_size_MHz": 1.24, "highest_NQR_line_MHz": 0.346}, "O4": {"Vzz_1e21_V_per_m2": 7.35, "asymmetry": 0.16, "isotope": "17O", "quadrupole_coupling_size_MHz": 4.55, "highest_NQR_line_MHz": 1.36}}}, "ground_state": {"method": "r²SCAN", "program": "dft", "energy_above_hull_meV_per_atom": 0, "magnetic_order": "antiferromagnetic"}, "notes_on_the_results": {"notes": ["By Löwdin's projections, Sb's p orbital along the axis of Vzz holds 0.59 electrons, and the two across it 0.60 each on average. These counts move charge from anions to cations, so they compare only between sites with like neighbours, and to about 0.03 electron. In our tests an imbalance of under 0.2 electron followed the gradient poorly.", "Where the asymmetry is near 1, Vzz's sign and axis say little."]}, "run_times": {"this_property": ["r²SCAN single point with electric field gradients (22 atoms, 5×5×5 k-mesh, spin-polarised): 49 s on 16 vCPUs (Intel Xeon).", "r²SCAN single point (22 atoms, 5×5×5 k-mesh, spin-polarised): 57 s on 16 vCPUs (Intel Xeon).", "Together these used 28 vCPU-minutes."]}}